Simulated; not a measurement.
{"formula": "CsAmSe2", "space_group": "R-3m", "property": "relaxed structure and formation energy", "method": {"name": "r²SCAN+rVV10", "program": "dft", "known_error": "On compounds of Pa to Cm in our tests, with or without rVV10, it missed over 50 measured formation enthalpies by 0.07 to 0.08 eV per atom and 147 volumes by 2.2% on average."}, "notes": ["DFT took every step of the relaxation. No distortion of lower symmetry was looked for, except any that an order of spins or orbitals brings, so the crystal may be unstable against one.", "The values with spin–orbit coupling rest on a further run, with no atom moved and the spins started along c. All the others leave it out. With Pa to Cm we haven't tested the coupling's effect on the formation energy against measurement, and it can differ much between functionals and between programs.", "The hull is built from a list of measured and predicted phases of these elements, in the same method. Most of those were relaxed by a learned potential and then loosely by DFT, which in a few left the potential's cell as it was.", "In our tests the cohesive energies of Th to Cm missed by up to 1 eV per atom.", "The density takes Am's mass number as 243.", "The states at the Fermi level are averaged over about 0.1 eV.", "Nearly all the compounds of Am from which the hull is built are copies of like elements' compounds, so a missing competing phase is likelier than usual.", "A partly filled 5f shell has several states in r²SCAN, and a calculation can end in one that is up to 0.1 eV per atom above the lowest, with another gap and another ranking of the magnetic orders. In our tests against measurement, r²SCAN bound trivalent americium too weakly, by about 0.8 eV for each Am atom, and tetravalent by 0.4. So it can make americium divalent where it really isn't.", "The moments on americium are the spins alone, without the orbital moment. In trivalent americium, the usual kind, the orbital moment cancels the spin, so americium may really have no moment.", "Americium has no stable isotope, so this crystal is radioactive.", "r²SCAN puts the filled 5f levels of americium too high and the empty ones too low, which can close a gap, and then makes its magnetic order unreliable.", "r²SCAN+rVV10 can give a metal moments that are too large, or that the real one lacks, and can choose the wrong order."], "caution": "Some of these results are doubtful; see the notes after them.", "values": {"formation_energy_eV_per_atom": -1.768, "energy_above_hull_meV_per_atom": 0, "cohesive_energy_eV_per_atom": 3.97, "band_gap_eV": 0.0, "states_at_fermi_level_per_eV_per_atom": 0.66, "unenhanced_sommerfeld_coefficient_mJ_per_K2_per_mol_of_atoms": 1.55, "density_g_per_cm3": 6.59, "volume_Å3_per_atom": 33.63, "magnetic_order": "ferromagnetic", "kind_of_order_is_decided_in_this_method": false, "net_moment_μB_per_formula_unit": 6.0, "formation_energy_with_spin_orbit_eV_per_atom": -1.8, "band_gap_with_spin_orbit_eV": 0.0, "states_at_fermi_level_with_spin_orbit_per_eV_per_atom": 0.69, "dimensions_of_bonding": 3, "is_polar": false, "nearest_neighbours_Å": {"Am–Se": 2.94, "Cs–Se": 3.6}, "neighbours": {"Cs": "6 Se at 3.60 Å", "Am": "6 Se at 2.94 Å [AmSe₆ octahedron, angles 85 to 95°]", "Se": "3 Am at 2.94 Å and 3 Cs at 3.60 Å"}, "lowest_mixture_of_other_formulas": [{"formula": "CsAm3Se4", "space_group": "P6_3/mmc", "share_of_atoms": 0.667, "formation_energy_eV_per_atom": -1.973, "structure_is_by_analogy": true}, {"formula": "Cs2Se2", "space_group": "Pbam", "share_of_atoms": 0.333, "formation_energy_eV_per_atom": -1.179, "structure_is_by_analogy": true}], "energy_above_that_mixture_meV_per_atom": -60}, "structure": {"cell": {"a": 4.347, "c": 24.666}, "sites": [["Cs", "3a", 0, 0, 0], ["Am", "3b", 0, 0, 0.5], ["Se", "6c", 0, 0, 0.2286]], "relaxed_in": "r²SCAN+rVV10", "before_relaxation": {"source": "a guess, made by putting other elements into another crystal's structure, with its cell estimated from like compounds, by learned potentials and a fit to DFT's volumes", "space_group": "R-3m", "cell": {"a": 4.322, "c": 24.956}, "sites": [["Cs", "3a", 0, 0, 0], ["Am", "3b", 0, 0, 0.5], ["Se", "6c", 0, 0, 0.2293]]}}, "notes_on_the_results": {"notes": ["Through its 6 Se, Am shares edges with 6 Am. That count leaves out Cs.", "The formation energy is relative to bcc Cs, double hcp Am (antiferromagnetic in r²SCAN+rVV10, unlike the real metal) and trigonal Se.", "Another structure of this formula, one built by analogy with a form of CsPuSe₂, in space group P6_3/mmc, lies 2 meV per atom below the crystal, which counts as a tie, and has nearly the same volume.", "The relaxed crystal is itself among the listed phases, one built by analogy with a form of RbSmSe₂.", "The magnetic order is undecided, since the lowest states are too close to rank with confidence."]}, "run_times": {"relaxation_and_ground_state": ["r²SCAN+rVV10 single point, 6 runs (spin-polarised): from 11 s (4 atoms, 100 k-points, light settings) to 40 s (4 atoms, 256 k-points, light settings) on 4 vCPUs, summing to 2.0 min.", "r²SCAN+rVV10 single point, 6 runs (spin-polarised): from 12 s (8 atoms, 50 k-points, light settings) to 80 s (16 atoms, 64 k-points, light settings) on 16 vCPUs (Intel Xeon), summing to 3.1 min.", "r²SCAN+rVV10 relaxation, 3 runs (4 atoms, spin-polarised): from 23 s (338 k-points, 5 steps) to 1.7 min (2,048 k-points, 4 steps) on 16 vCPUs (AMD EPYC), summing to 3.2 min.", "r²SCAN+rVV10 single point with band energies, 2 runs (4 atoms, 2,048 k-points, spin-polarised): 48 s (bands at 9 k-points) and 51 s (bands at 180 k-points) on 16 vCPUs (Intel Xeon).", "r²SCAN+rVV10 single point with density of states (4 atoms, 1,323 k-points, spin-polarised): 28 s on 16 vCPUs (Intel Xeon).", "r²SCAN+rVV10+SOC single point with density of states (4 atoms, 1,323 k-points): 3.9 min on 16 vCPUs (Intel Xeon).", "Together these used 3.4 vCPU-hours."]}}